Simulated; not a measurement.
{"formula": "Sr2GaVO6", "space_group": "Fm-3m", "property": "infrared spectrum", "method": {"name": "r²SCAN, from the harmonic vibrations at Γ and the Born charges", "program": "dft", "known_error": "In our tests of r²SCAN on 200 measured infrared and Raman lines of 41 crystals, half of the frequencies were within 1.6% and nine in ten within 7%, soft ones worst, but no intensity was compared with a measurement."}, "notes": ["By symmetry, the optical modes are A1g + Eg + 2T2g, seen in Raman spectra alone; 4T1u, seen in infrared spectra alone; and T1g + T2u, seen in neither.", "Only a few kinds of bond are examined in naming a mode's motion, so it may also stretch others.", "The lines are at their harmonic, transverse frequencies. Stability away from Γ wasn't calculated. Intensities are areas, averaged over directions and for a mole of the formula as it's written. A relative one has the largest as 100, and is null where symmetry forbids the line. Only the main shares of the kinetic energy are given.", "The remaining notes are on the crystal's structure and ground state.", "The gap in r²SCAN is typically 20 to 30% too narrow, by our tests."], "structure": {"cell": {"a": 7.692}, "sites": [["Sr", "8c", 0.25, 0.25, 0.25], ["Ga", "4a", 0, 0, 0], ["V", "4b", 0.5, 0.5, 0.5], ["O", "24e", 0.2562, 0, 0]], "relaxed_in": "r²SCAN", "starting_structure": "a calculated one from the Open Quantum Materials Database"}, "values": {"infrared_active_lines": 4, "strongest_line_cm-1": 194, "its_intensity_km_per_mol": 7744, "total_intensity_km_per_mol": 15430, "highest_polar_longitudinal_frequency_cm-1": 745, "lines": [{"frequency_cm-1": 58, "symmetry": "T1g", "relative_intensity": null, "raman_active": false, "kinetic_energy": "O 100%"}, {"frequency_cm-1": 148, "symmetry": "T2g", "relative_intensity": null, "raman_active": true, "kinetic_energy": "Sr 100%"}, {"frequency_cm-1": 157, "symmetry": "T1u", "relative_intensity": 41, "raman_active": false, "kinetic_energy": "Sr 51%, O 41%"}, {"frequency_cm-1": 194, "symmetry": "T1u", "relative_intensity": 100, "raman_active": false, "kinetic_energy": "Ga 52%, O 33%"}, {"frequency_cm-1": 273, "symmetry": "T2u", "relative_intensity": null, "raman_active": false, "kinetic_energy": "O 100%"}, {"frequency_cm-1": 373, "symmetry": "T1u", "relative_intensity": 21, "raman_active": false, "kinetic_energy": "V 72%, Ga 26%"}, {"frequency_cm-1": 425, "symmetry": "Eg", "relative_intensity": null, "raman_active": true, "kinetic_energy": "O 100%", "motion": "stretches Ga–O and V–O"}, {"frequency_cm-1": 462, "symmetry": "T2g", "relative_intensity": null, "raman_active": true, "kinetic_energy": "O 100%"}, {"frequency_cm-1": 585, "symmetry": "T1u", "relative_intensity": 37, "raman_active": false, "kinetic_energy": "O 100%", "motion": "stretches V–O and Ga–O"}, {"frequency_cm-1": 818, "symmetry": "A1g", "relative_intensity": null, "raman_active": true, "kinetic_energy": "O 100%", "motion": "stretches Ga–O and V–O"}]}, "ground_state": {"method": "r²SCAN", "program": "dft", "energy_above_hull_meV_per_atom": 94, "magnetic_order": "none"}, "notes_on_the_results": {"notes": ["The Born charges, as means over directions and each element's atoms, are 2.56 for Sr, 4.90 for Ga, 7.28 for V and −2.88 for O. A line's dipole needn't follow from the mean Born charges, since their principal values run from −4.71 to −1.97 for O. A flat surface's strongest phonon polariton, at which the permittivity is −1, lies at 711 cm⁻¹, and most of its motion is that of lines of higher frequency than the one at 194 cm⁻¹."]}, "run_times": {"this_property": ["r²SCAN DFPT Γ-point phonons, permittivity and Born charges with their ground state (10 atoms, 5×5×5 k-mesh, further k-points of its own for the field's response): 24 s on 4 vCPUs (AMD EPYC)."]}}